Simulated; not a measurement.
{"conductor": "Al (fcc)", "boundary": "Σ5 (310)[001] symmetric tilt boundary", "disorientation_deg": 36.9, "guest": "Si", "series": ["The resistance that guests add to the Σ5 (310)[001] symmetric tilt boundary of Al (fcc)", "The resistance that Si adds to conductors' grain boundaries"], "method": "Landauer transmission at zero bias between two semi-infinite perfect crystals, from plane-wave PAW DFT in our DFT code, in r²SCAN, PBEsol and LAK (the meta-GGA of Lebeda, Aschebrock and Kümmel), all on one structure. The junction's potential comes from a slab of 80 atoms, with about 15 Å or more of each crystal, k-points that span 38 Å or more, a Gaussian smearing of 0.1 eV and no search for lower electronic states. Each crystal's potential comes from a bulk run of its own. The plane waves fade out smoothly around 300 eV in r²SCAN, 300 eV in PBEsol and 570 eV in LAK. The conductance per area, G, is averaged over the electrons' energies at 300 K, with the atoms at rest, and is summed over 1,285 inequivalent k-points in r²SCAN, which the program refined. With G₁ and G₂ the perfect crystals' ballistic conductances, the specific resistance is 1/G − (1/G₁ + 1/G₂)/2, a formula that takes the arriving electrons' directions to be randomised. 1 fΩ m² is 10⁻¹⁵ Ω m². Those sizes and methods are of the cell with 3.96 guests per nm². The clean boundary has the same cutoffs, in its own repeat.", "structure_found_by": "The clean boundary is flat, ordered and at 0 K. 11,416 trials on interatomic potentials, ranked by the learned potential PET-MAD, proposed its forms. r²SCAN relaxed the best in a periodic bicrystal, whose boundaries are about 14 Å apart, and this is the lowest that ended soundly, or the simplest that ties with it. It was then set between two perfect crystals at r²SCAN's lattice, which were held at the offset of that bicrystal's grains, and r²SCAN relaxed the 21 Å between them again, in a slab with about 7 Å or more of each. At 0.99 guests per nm², a learned potential proposed the guest's sites, r²SCAN relaxed 8 of them, and the lowest sound one was taken. Each denser cell starts from that site in a smaller repeat, with no new search, so it needn't be the lowest form at its coverage, and whether it would form wasn't calculated. Every cell was relaxed as a bicrystal with guests at one of its two boundaries, whose grains could part and slide, and then between perfect crystals as the clean one was. The guests are an ordered array, and not a random one. The dilute guest had no moment over 0.1 μB, so no cell has spin.", "tests": "On 15 ordered grain boundaries in 11 conductors, 25 Å of each crystal in the slab changed the resistance by at most 0.5%. Relaxing a region about 10 Å thicker around each of those boundaries changed its resistance by at most 2%. As a second code, SIESTA with TBtrans repeated 200 of our smaller ordered boundaries in PBEsol, on the same structures and by the same formula. Of those, 95 had a guest, and 183 were drawn at random. It gave no result on 2 more. Our DFT code's whole resistance differed from SIESTA's by a median 1.3%, and by at most 20%. In seven null tests, in which the guest was the host's own atom in a shaken supercell, the resistance came within 1.5% of the clean boundary's, and our margin for a real change is twice that. Without the refined run, what the guests add in the main method moved by a median 0.2% of the clean boundary's resistance, and by at most 3%, in 51 cells of 19 cases. A null test at copper's coherent twin was then 3.6% off, so without that run the margin is 7% at a boundary that reflects under a tenth.", "lab_check": "We found no usable measurement of what a known amount of an impurity adds to a boundary's resistance. On elemental metals' clean boundaries this method missed its lab check, as in earlier studies, since real polycrystals resisted up to several times as much.", "the_dilute_site": {"about": "In r²SCAN, PBEsol and RPBE, on r²SCAN's structures, scaled to each method's lattice, at a fixed length and at 0 K. A negative energy favours the boundary over the guest's lowest site in the bulk. In 20 tests, twice the area moved such an energy by about 0.04 eV on average (3 to 6% of the mean size), and by 0.2 eV at most. The lab check above isn't of these energies.", "sort": "in place of Al", "distance_from_the_boundary's_plane_A": 1.35, "segregation_energy_eV": {"r²SCAN": -0.29, "PBEsol": -0.21, "RPBE": -0.21}}, "by_coverage": [{"guests_per_nm2": 0.99, "guests'_spacing_along_their_rows_and_between_those_A": [10.2, 9.9], "doubts": ["Some of these results are doubtful; see the notes after them."], "results": {"r²SCAN": {"specific_resistance_fOhm_m2": 0.351, "conductance_per_fOhm_m2": 0.9546, "perfect_crystal's_ballistic_conductance_per_fOhm_m2": 1.44, "percent_of_channels_reflected": 33.5, "program's_estimate_of_the_k_sum's_error_in_the_conductance_percent": 0.8}, "PBEsol": {"specific_resistance_fOhm_m2": 0.321, "conductance_per_fOhm_m2": 1.02, "perfect_crystal's_ballistic_conductance_per_fOhm_m2": 1.52, "percent_of_channels_reflected": 32.7, "program's_estimate_of_the_k_sum's_error_in_the_conductance_percent": 0.6}, "LAK": {"specific_resistance_fOhm_m2": 0.356, "conductance_per_fOhm_m2": 0.9378, "perfect_crystal's_ballistic_conductance_per_fOhm_m2": 1.41, "percent_of_channels_reflected": 33.4, "program's_estimate_of_the_k_sum's_error_in_the_conductance_percent": 0.8}}, "clean_boundary's_specific_resistance_fOhm_m2": {"r²SCAN": 0.345, "PBEsol": 0.318, "LAK": 0.35}, "added_resistance_fOhm_m2": {"r²SCAN": 0.006, "PBEsol": 0.003, "LAK": 0.006}, "added_as_percent_of_the_clean": {"r²SCAN": 2, "PBEsol": 1, "LAK": 2}, "agreement": "The change is within our margin of 3% in every method.", "in_r²SCAN": {"guest's_neighbours_within_1.25_times_its_shortest_bonds_A": {"Al": [2.51, 2.66, 2.66, 2.66, 2.7, 2.78, 2.78, 2.8, 3.01, 3.01]}, "widening_over_the_clean_boundary_A": -0.05, "grains'_slide_from_the_start_A": 0.0, "largest_change_in_a_distance_under_3.5_A_from_the_start_A": 0.04, "guest's_Bader_charge_e": "left out, as the program doubted its basins"}, "notes_on_the_results": {"doubts": ["In r²SCAN and PBEsol and LAK this cell or the clean one lacks the second, refined self-consistent run, so their difference is less sure."]}}, {"guests_per_nm2": 3.96, "guests'_spacing_along_their_rows_and_between_those_A": [4.0, 6.3], "doubts": ["Some of these results are doubtful; see the notes after them."], "results": {"r²SCAN": {"specific_resistance_fOhm_m2": 0.37, "conductance_per_fOhm_m2": 0.9385, "perfect_crystal's_ballistic_conductance_per_fOhm_m2": 1.44, "percent_of_channels_reflected": 34.7, "program's_estimate_of_the_k_sum's_error_in_the_conductance_percent": 0.6}, "PBEsol": {"specific_resistance_fOhm_m2": 0.33, "conductance_per_fOhm_m2": 1.011, "perfect_crystal's_ballistic_conductance_per_fOhm_m2": 1.52, "percent_of_channels_reflected": 33.3, "program's_estimate_of_the_k_sum's_error_in_the_conductance_percent": 0.7}, "LAK": {"specific_resistance_fOhm_m2": 0.379, "conductance_per_fOhm_m2": 0.9192, "perfect_crystal's_ballistic_conductance_per_fOhm_m2": 1.41, "percent_of_channels_reflected": 34.8, "program's_estimate_of_the_k_sum's_error_in_the_conductance_percent": 0.6}}, "clean_boundary's_specific_resistance_fOhm_m2": {"r²SCAN": 0.345, "PBEsol": 0.318, "LAK": 0.35}, "added_resistance_fOhm_m2": {"r²SCAN": 0.024, "PBEsol": 0.012, "LAK": 0.029}, "added_as_percent_of_the_clean": {"r²SCAN": 7, "PBEsol": 4, "LAK": 8}, "agreement": "All 3 methods with a value have it raise the resistance, by 4% to 8%.", "in_r²SCAN": {"guest's_neighbours_within_1.25_times_its_shortest_bonds_A": {"Al": [2.5, 2.64, 2.64, 2.65, 2.69, 2.79, 2.81, 2.81, 3.02, 3.02]}, "widening_over_the_clean_boundary_A": -0.13, "grains'_slide_from_the_start_A": 0.02, "largest_change_in_a_distance_under_3.5_A_from_the_start_A": 0.12, "guest's_Bader_charge_e": "left out, as the program doubted its basins"}, "notes_on_the_results": {"doubts": ["In r²SCAN and PBEsol and LAK this cell or the clean one lacks the second, refined self-consistent run, so their difference is less sure."]}}], "the_boundary": {"about": "In r²SCAN, for the clean boundary in the periodic bicrystal. A bond joins atoms within 3.41 Å. An atom is disturbed if its neighbours lie, as a root mean square, over a tenth of the shortest bond from their places in either grain.", "lattice_constants_A": [3.995, 3.995, 3.995], "energy_J_m2": 0.631, "excess_volume_A3_per_A2": 0.43, "repeat's_area_A2": 25.2, "the_boundary's_plane_is": "a mirror", "disturbed_atoms_per_nm2": 23.8, "net_bonds_missing_per_nm2": 11.9, "shortest_distances_A": {"bicrystal": {"Al–Al": 2.57}, "bulk": {"Al–Al": 2.82}}}, "structure_at_3.96_guests_per_nm2": {"guest's_place_among_the_atoms_between_counted_from_0": 14, "repeat_in_the_plane_A": [[3.9947, 0.0, 0.0], [0.0, 6.3161, 0.0]], "lower_crystal": {"fills_the_heights_below_A": 3.974, "vectors_A": [[-3.9947, 0.0, 0.0], [0.0, -6.3161, 0.0], [1.9973, -1.8948, 0.6316]], "atoms_A": [["Al", 2.999, 0.962, 6.816]]}, "atoms_between_A": [["Al", 2.999, 2.214, 4.292], ["Al", 1.002, 0.317, 4.925], ["Al", 2.999, 4.735, 5.548], ["Al", 1.002, 2.836, 6.18], ["Al", 2.999, 0.941, 6.804], ["Al", 1.002, 5.359, 7.445], ["Al", 2.999, 3.463, 8.057], ["Al", 1.002, 1.56, 8.699], ["Al", 2.999, 5.98, 9.323], ["Al", 1.001, 4.09, 9.971], ["Al", 2.999, 2.207, 10.529], ["Al", 1.002, 0.261, 11.245], ["Al", 2.998, 4.731, 11.882], ["Al", 1.001, 2.801, 12.444], ["Si", 2.999, 0.877, 12.866], ["Al", 2.997, 3.337, 14.177], ["Al", 1.0, 5.366, 14.2], ["Al", 2.997, 0.861, 15.362], ["Al", 1.0, 2.802, 15.924], ["Al", 2.997, 4.717, 16.501], ["Al", 0.999, 0.259, 17.135], ["Al", 2.996, 2.181, 17.838], ["Al", 0.999, 4.071, 18.421], ["Al", 2.996, 5.96, 19.063], ["Al", 0.999, 1.539, 19.698], ["Al", 2.996, 3.441, 20.328], ["Al", 0.999, 5.337, 20.948], ["Al", 2.996, 0.918, 21.587], ["Al", 0.999, 2.818, 22.211], ["Al", 2.996, 4.715, 22.842], ["Al", 0.998, 0.298, 23.465], ["Al", 2.996, 2.197, 24.096]], "upper_crystal": {"fills_the_heights_above_A": 24.414, "vectors_A": [[3.9947, 0.0, 0.0], [0.0, 6.3161, 0.0], [-1.9973, 1.8948, 0.6316]], "atoms_A": [["Al", 2.996, 0.946, 21.572]]}}, "run_times": ["r²SCAN relaxation between two leads, in our DFT code (54 atoms): 7 s on one H200.", "r²SCAN relaxation of a bicrystal and its third vector, in our DFT code (176 atoms): 71 s on 32 vCPUs (AMD EPYC 9755).", "r²SCAN relaxation of a bicrystal and its third vector, in our DFT code (176 atoms): 12 s on one H100.", "r²SCAN relaxation between two leads, in our DFT code, 2 runs (54 to 216 atoms): 19 to 90 s each on 32 vCPUs (AMD EPYC 9755).", "r²SCAN transmission in our DFT code, 3 runs (80 to 320 atoms): 26 to 236 s each on one H100.", "PBEsol transmission in our DFT code, 3 runs (80 to 320 atoms): 23 to 219 s each on one H100.", "LAK transmission in our DFT code, 3 runs (80 to 320 atoms): 41 to 481 s each on one H100.", "r²SCAN relaxation of a bicrystal and its third vector, in our DFT code, 2 runs (44 atoms): 65 to 84 s each on 16 vCPUs (Intel Xeon)."]}